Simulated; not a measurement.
{"formula": "Cr4Ga2CN", "space_group": "P-3m1", "property": "orbital make-up of the electronic states", "method": {"name": "r²SCAN, with Löwdin's projections of the states", "program": "our DFT code", "known_error": "In our tests on 61 crystals, our DFT code and VASP agreed within 0.05 eV on a centre and 1 point on a share nine times in ten, but another choice of orbitals often changes a share by 10 to 60% of itself, and typically moves a centre by 0.1 eV, or by 0.3 for an early metal's d and 0.7 for a metal's p."}, "notes": ["Our DFT code projects the states on free atoms' orbitals, made orthogonal by Löwdin's method, and our own script averages over energy, so counts and shares are approximate.", "A shell's centre is the mean energy of the middle 80% of its filled states, over all its element's atoms, and its marks are the means around their 10% and 90% points. Its count includes its share of the bonds, so a formally empty shell has one too.", "What a shell has below the lowest energy that is counted, as in the 2s bands of N, O and F, is left out, so its count can be short.", "Energies are from the Fermi level, and states are counted down to −12 eV, or −17 for Ga 4s. A shell may have gaps between its marks, so its centre is a mean and needn't be a level. Weight in a distant band can pull a mark far out, and the centre too.", "Densities of states are of both spins, and are converged to about 5%, except beside narrow peaks and in dips. Those at the Fermi level are averaged over about 0.1 eV, so beside a steep edge they take in its tail.", "The rest of the states lies in shells that aren't named, such as most elements' outer s, or in no orbital, as between the atoms. Most metals' empty p shells aren't projected on, so their neighbours' counts and shares take in part of that weight.", "The remaining notes are on the crystal's structure and ground state.", "r²SCAN can give a metal moments that are too large, or that the real one lacks, and can choose the wrong order."], "caution": "The crystal's structure or ground state is in some doubt; see the notes after the results.", "values": {"filled_shells": {"Cr 3d": {"electrons_per_atom": 4.9, "centre_eV": -2.62, "lower_mark_eV": -6.0, "upper_mark_eV": -0.6}, "Ga 4s": {"electrons_per_atom": 1.1, "centre_eV": -6.8, "lower_mark_eV": -10.1, "upper_mark_eV": -3.0}, "Ga 4p": {"electrons_per_atom": 2.2, "centre_eV": -3.75, "lower_mark_eV": -8.3, "upper_mark_eV": -1.3}, "C 2p": {"electrons_per_atom": 3.3, "centre_eV": -4.47, "lower_mark_eV": -6.2, "upper_mark_eV": -1.9}, "N 2p": {"electrons_per_atom": 4.2, "centre_eV": -5.8, "lower_mark_eV": -7.4, "upper_mark_eV": -2.7}}, "states_at_the_fermi_level_per_eV_per_atom": 0.48, "mean_states_per_eV_per_atom_in_ranges_from_the_fermi_level": {"−1.5 to 0 eV": 0.57, "−0.3 to 0 eV": 0.57, "0 to 0.3 eV": 0.52, "0 to 1.5 eV": 0.54}, "shares_at_the_fermi_level_percent": {"Cr 3d": 85, "Ga 4p": 6, "C 2p": 4, "N 2p": 2, "Ga 4s": 1, "the rest": 2}, "states_at_the_fermi_level_per_eV_per_atom_of_its_element": {"Cr 3d": 0.82, "Ga 4s": 0.019, "Ga 4p": 0.12, "C 2p": 0.14, "N 2p": 0.096}}, "structure": {"cell": {"a": 2.888, "c": 12.897}, "sites": [["Cr", "2d", "1/3", "2/3", 0.0879], ["Cr", "2d", "1/3", "2/3", 0.4101], ["Ga", "2d", "1/3", "2/3", 0.7523], ["C", "1a", 0, 0, 0], ["N", "1b", 0, 0, 0.5]], "relaxed_in": "r²SCAN", "starting_structure": "a calculated one, made by putting other elements into a structure from the Materials Project or the Crystallography Open Database and relaxing it with the learned potential PET-OMat"}, "ground_state": {"method": "r²SCAN", "program": "our DFT code", "energy_above_hull_meV_per_atom": 23, "magnetic_order": "antiferromagnetic"}, "notes_on_the_results": {"notes": ["Within 1.5 eV of the Fermi level the density of states, per eV and atom and averaged over about 0.1 eV, is highest (0.82) at −1.35 eV. Within 1.5 eV of the Fermi level it is lowest (0.27) at −0.50 eV.", "The remaining notes are on the crystal's structure and ground state.", "In its magnetic order, a distortion strains the crystal by up to 2.1% and shifts atoms by up to 0.05 Å, which is averaged out in the structure that is given."]}, "run_times": {"this_property": ["Our DFT code, r²SCAN single point with density of states (16 atoms, 252 k-points, 1,540-point k-mesh for the density of states, spin-polarised): 68 s on 16 vCPUs (AMD EPYC)."]}}